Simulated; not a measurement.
{"formula": "Cu3NiO6", "space_group": "Cmmm", "property": "Bader charges", "method": {"name": "r²SCAN+U (U = 2.4 eV on Ni), with Bader's analysis of the density", "program": "our DFT code", "known_error": "In our tests on over 100 crystals, our DFT code's and VASP's mean charges of an element differed by 0.01 e in the median, and by about 0.3 e at most, in perchlorates, where our DFT code's match a calculation with all the electrons."}, "notes": ["Sites are numbered by element in the order of the structure's list, and are given only where an element's atoms differ by 0.05 e or more.", "A Bader charge is not an oxidation state: in a salt it's usually smaller, and in an alloy it also counts how the atoms share the space.", "Our own script averages the atoms' charges, and gives any maximum of the density on a bond between two like atoms of a non-metal or metalloid to those atoms.", "Electrons between the atoms, as in an electride, count as an atom's unless the density has a maximum there.", "The remaining notes are on the crystal's structure and ground state.", "r²SCAN+U can choose the wrong magnetic order, or give one to a crystal that really has none."], "caution": "The crystal's structure or ground state is in some doubt; see the notes after the results.", "values": {"mean_charges_e": {"Cu": 1.39, "Ni": 1.45, "O": -0.94}, "charges_of_unlike_sites_e": {"Cu1": 1.26, "Cu2": 1.45}, "mean_basin_volumes_Å3": {"Cu": 8.3, "Ni": 8.6, "O": 10.7}}, "structure": {"cell": {"a": 7.055, "b": 9.473, "c": 2.922}, "sites": [["Cu", "2a", 0, 0, 0], ["Cu", "4f", 0.25, 0.25, 0.5], ["Ni", "2b", 0.5, 0, 0], ["O", "4j", 0, 0.3648, 0.5], ["O", "8p", 0.1876, 0.1286, 0]], "relaxed_in": "r²SCAN+U (U = 2.4 eV on Ni)", "starting_structure": "a calculated one from the Alexandria database"}, "ground_state": {"method": "r²SCAN+U", "program": "our DFT code", "energy_above_hull_meV_per_atom": 88, "magnetic_order": "ferrimagnetic"}, "notes_on_the_results": {"notes": ["The remaining notes are on the crystal's structure and ground state.", "The crystal comes out as a metal with its U, which suits insulators: a U favours moments, and an order of charges or orbitals that would open a gap can be missed."]}, "run_times": {"this_property": ["Our DFT code, r²SCAN+U single point with Bader charges (10 atoms, 882 k-points, spin-polarised): 39 s on 16 vCPUs (AMD EPYC)."]}}